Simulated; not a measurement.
{"material": "amorphous SiO₂/largely crystalline HfO₂ with an oxide layer of 50% Ca and 50% Zr", "family": "dipole layers between amorphous silica and largely crystalline hafnia", "design": {"dopant": "Zr", "codopant": "Ca", "share": 50}, "added_cations_1e14_per_cm2": {"Ca": 3.63, "Zr": 3.63}, "method": "Learned potentials made this structure. NEP89 quenched the two films, and PET-MAD relaxed them, and then, with every mass set to 25 u, melted the middle of the stack at 5000 K, held it at 3200 K for 4.5 ps, cooled it to 1400 K in 9 ps and then to 100 K, and relaxed it. r²SCAN at 500 eV (PAW, Γ point, dipole correction) then relaxed it for up to 12 steps, towards 0.12 eV/Å. Atoms tagged 0 stayed where the potentials put them, and those tagged 2 moved as one body. The undoped stacks' and crystalline oxides' values were calculated beforehand in the DFT code, with the same PAW files. A threshold shift is the vacuum step of a blank, which is the same stack with a layer of HfO₂, less this stack's.", "check_against_measurements": "This method missed its check: for six elements, differences between mean shifts were 0.32 V off, where 0.25 was allowed and predicting no change gives 0.44. That supports a large change's direction, and not its size. The other quantities are unchecked. No measured shift was compared for Ca. No measured shift was compared for Zr.", "limits": "There is no silicon channel, gate metal or fixed charge, and the layer was put at the interface by hand. The potentials have no explicit long-range electrostatics. PET-MAD's energies favour large dipoles more than r²SCAN's do, so it probably exaggerates differences between layers. The slab's free faces can set its gap. The melt's height is fixed by an assumed volume for each oxide, which the added thickness mostly repeats.", "note": "This is one small glass. Its step scatters from glass to glass by 0.6 to 1.2 V, depending on the layer, so only the mean of many is a prediction. A state's shares are as the DFT code divides it among the atoms, and another division would give other shares.", "zero_of_the_shifts": "The blank only adds HfO₂ to HfO₂, which should shift nothing, yet its vacuum step lies 0.26 ± 0.05 V from that of the stack with no layer, for an unknown cause. So the zero of these shifts is unsure by about that much, and those from the blank were mostly more negative than the measured ones.", "threshold_shift_of_all_cells_V": {"mean": -0.482, "standard_error": 0.075, "cells": 127, "mean_from_the_stack_with_no_layer": -0.213}, "r2SCAN": {"vacuum_step_hafnia_less_silica_eV": -0.386, "slab_gap_eV": 3.857, "highest_filled_state_shares": {"O": 0.95, "Si": 0.0, "Hf": 0.05, "Ca": 0.0, "Zr": 0.0}, "lowest_empty_state_shares": {"O": 0.42, "Si": 0.01, "Hf": 0.19, "Ca": 0.01, "Zr": 0.37}, "threshold_shift_V": -1.309, "largest_force_left_eV_per_angstrom": 0.178, "dopants": {"Ca": {"effective_coordination_number": 4.21, "oxygen_bond_angstrom": 2.321, "share_of_its_oxygens_on_Si": 0.76, "share_of_its_oxygens_on_Hf": 0.41}, "Zr": {"effective_coordination_number": 5.54, "oxygen_bond_angstrom": 2.088, "share_of_its_oxygens_on_Si": 0.25, "share_of_its_oxygens_on_Hf": 0.8}}, "Si_O_Si_bridges": 40, "oxygens_on_one_Si": 16, "O_O_bonds": 0}, "structure_from_the_learned_potentials": {"cell_angstrom": [10.5, 10.5, 29.0], "elements": "O O O O O Si Si O O O O O O O Si O O Si O O O Si Si Si Si O O Si O O O Si O Si O O O O O O O Si O O O Si O Si O O Si Si O O Si O Si O O Si Si O O O Si O Si O O Si O Si O O O O Hf Hf O Hf Hf O O O O O O O O Hf O O Hf Hf O Hf O Hf Hf O O O Hf O Hf Hf O Hf O Hf O O O O Hf O Hf Hf O Hf O Hf O Hf O O O O O O O O O O O O O O O Hf Hf Hf O O O O O O O O Ca O Zr Zr O Ca Zr Ca O O O O Ca Zr", "tags": "00010000110000011110000101110100111110010010011010111110110100111001111021121221221111122221212221111121122211212212122211121112221211222121211211111111111111111111", "positions_angstrom": [[8.595, 2.858, 5.241], [7.49, 2.323, 7.552], [4.572, 2.184, 7.836], [7.393, 4.97, 14.324], [8.938, 7.068, 8.493], [7.246, 3.088, 6.143], [4.482, 1.883, 6.247], [7.182, 4.684, 6.425], [7.775, 3.387, 11.738], [4.914, 10.464, 9.372], [0.291, 10.341, 7.906], [3.583, 8.041, 5.79], [9.866, 8.601, 6.2], [5.073, 6.066, 6.354], [10.054, 2.414, 5.844], [10.119, 4.684, 11.524], [1.813, 6.075, 12.273], [4.816, 1.563, 9.33], [3.53, 2.093, 10.17], [5.875, 2.416, 5.563], [7.478, 7.368, 6.391], [3.532, 6.531, 6.394], [8.811, 2.454, 8.474], [5.04, 8.529, 13.784], [6.568, 6.095, 6.928], [7.803, 5.704, 10.672], [1.544, 10.089, 13.06], [3.419, 3.397, 11.116], [2.935, 6.519, 7.914], [3.308, 4.718, 10.045], [10.207, 0.818, 5.506], [3.209, 9.513, 6.377], [2.293, 3.251, 12.21], [9.142, 8.544, 11.214], [2.69, 9.758, 10.644], [3.754, 8.48, 12.763], [9.048, 1.162, 9.457], [2.65, 5.409, 5.58], [6.499, 6.269, 8.549], [6.132, 2.093, 10.169], [4.184, 0.282, 6.002], [2.167, 3.931, 6.121], [1.074, 5.902, 9.682], [8.343, 9.506, 8.018], [10.048, 2.59, 7.454], [7.685, 6.82, 9.529], [4.948, 3.72, 11.778], [9.527, 10.202, 8.916], [7.729, 8.162, 10.478], [0.786, 3.398, 5.418], [5.992, 5.658, 14.705], [2.909, 9.847, 12.253], [10.08, 9.442, 10.203], [4.37, 7.875, 9.974], [0.588, 6.012, 11.259], [2.064, 4.099, 7.755], [3.8, 9.257, 9.481], [3.904, 0.533, 12.709], [1.741, 9.798, 5.782], [8.674, 4.376, 10.866], [8.673, 8.107, 7.224], [3.147, 9.31, 7.98], [10.055, 7.263, 11.517], [9.437, 1.415, 13.956], [9.848, 2.507, 15.128], [3.262, 2.797, 5.716], [2.335, 5.307, 8.826], [6.49, 6.148, 16.185], [6.407, 1.777, 12.966], [6.29, 2.743, 11.665], [8.909, 9.668, 12.339], [0.245, 10.005, 6.316], [3.857, 2.724, 23.692], [8.638, 2.653, 16.208], [4.464, 9.306, 15.128], [1.416, 2.723, 23.752], [9.51, 1.062, 19.536], [2.565, 4.472, 23.327], [9.065, 7.972, 21.738], [1.116, 9.515, 18.556], [10.476, 6.222, 22.228], [9.106, 9.727, 23.688], [4.868, 6.279, 20.024], [0.459, 9.486, 16.632], [10.047, 8.06, 18.533], [2.548, 9.891, 20.008], [2.001, 7.577, 18.717], [9.105, 2.726, 23.691], [6.664, 2.724, 23.745], [2.564, 0.972, 23.326], [6.345, 0.975, 21.927], [9.535, 6.522, 16.56], [7.811, 4.474, 23.319], [3.781, 4.363, 19.565], [1.415, 9.72, 23.751], [10.478, 2.724, 22.222], [9.068, 0.98, 21.734], [1.274, 3.068, 17.682], [3.96, 0.857, 19.456], [8.594, 0.177, 17.886], [3.288, 10.174, 17.644], [8.697, 8.964, 15.01], [2.564, 7.971, 23.328], [4.681, 4.96, 17.878], [0.449, 6.273, 18.288], [5.226, 6.224, 22.218], [6.341, 4.475, 21.928], [7.812, 7.973, 23.32], [5.543, 6.99, 13.795], [7.199, 1.718, 17.377], [3.817, 0.975, 21.74], [6.203, 9.553, 13.335], [6.665, 6.225, 23.744], [3.858, 9.727, 23.698], [7.999, 10.363, 14.008], [3.816, 7.978, 21.741], [3.665, 8.187, 19.705], [7.814, 0.975, 23.318], [1.093, 0.973, 21.936], [10.48, 9.722, 22.221], [6.949, 8.402, 17.544], [8.945, 4.274, 19.637], [3.227, 2.605, 18.233], [5.227, 2.724, 22.219], [7.687, 5.252, 18.358], [2.213, 4.165, 16.229], [10.348, 2.848, 20.116], [1.091, 4.475, 21.941], [1.417, 6.222, 23.759], [3.86, 6.224, 23.695], [10.358, 9.894, 20.133], [6.665, 9.725, 23.746], [6.637, 0.401, 15.626], [1.928, 4.751, 18.928], [9.062, 4.48, 21.736], [3.813, 4.478, 21.738], [9.106, 6.223, 23.699], [4.815, 2.693, 20.134], [1.093, 7.968, 21.939], [5.207, 9.553, 17.086], [5.226, 9.725, 22.222], [8.446, 4.9, 16.133], [7.952, 2.485, 19.118], [6.342, 7.975, 21.929], [8.864, 3.753, 9.393], [4.537, 7.834, 17.875], [0.73, 2.038, 15.817], [4.62, 4.796, 14.743], [10.082, 4.302, 17.817], [10.154, 5.892, 20.021], [1.64, 4.496, 13.988], [6.159, 3.174, 16.547], [4.194, 3.589, 16.366], [6.084, 6.494, 18.144], [5.058, 9.667, 20.04], [4.015, 6.476, 11.553], [9.0, 8.731, 16.978], [1.94, 0.115, 15.458], [5.574, 0.764, 18.104], [3.792, 1.783, 15.391], [9.964, 4.098, 14.76], [0.739, 1.167, 18.399], [0.101, 0.808, 11.983], [5.09, 0.94, 14.217]]}, "structure_after_r2SCAN": {"cell_angstrom": [10.5, 10.5, 29.0], "elements": "O O O O O Si Si O O O O O O O Si O O Si O O O Si Si Si Si O O Si O O O Si O Si O O O O O O O Si O O O Si O Si O O Si Si O O Si O Si O O Si Si O O O Si O Si O O Si O Si O O O O Hf Hf O Hf Hf O O O O O O O O Hf O O Hf Hf O Hf O Hf Hf O O O Hf O Hf Hf O Hf O Hf O O O O Hf O Hf Hf O Hf O Hf O Hf O O O O O O O O O O O O O O O Hf Hf Hf O O O O O O O O Ca O Zr Zr O Ca Zr Ca O O O O Ca Zr", "tags": "00010000110000011110000101110100111110010010011010111110110100111001111021121221221111122221212221111121122211212212122211121112221211222121211211111111111111111111", "positions_angstrom": [[8.595, 2.858, 5.241], [7.49, 2.323, 7.552], [4.572, 2.184, 7.836], [7.008, 4.98, 14.091], [8.938, 7.068, 8.493], [7.246, 3.088, 6.143], [4.482, 1.883, 6.247], [7.182, 4.684, 6.425], [7.722, 3.335, 11.757], [4.91, 10.478, 9.366], [0.291, 10.341, 7.906], [3.583, 8.041, 5.79], [9.866, 8.601, 6.2], [5.073, 6.066, 6.354], [10.054, 2.414, 5.844], [10.056, 4.676, 11.527], [1.704, 6.097, 12.258], [4.799, 1.573, 9.335], [3.495, 2.114, 10.129], [5.875, 2.416, 5.563], [7.478, 7.368, 6.391], [3.532, 6.531, 6.394], [8.811, 2.454, 8.474], [4.74, 8.575, 13.687], [6.568, 6.095, 6.928], [7.765, 5.687, 10.668], [1.348, 10.278, 12.908], [3.374, 3.397, 11.098], [2.935, 6.519, 7.914], [3.308, 4.739, 10.04], [10.207, 0.818, 5.506], [3.209, 9.513, 6.377], [2.17, 3.282, 12.103], [9.081, 8.542, 11.18], [2.627, 9.867, 10.562], [3.441, 8.571, 12.702], [9.058, 1.164, 9.459], [2.65, 5.409, 5.58], [6.499, 6.269, 8.549], [6.108, 2.1, 10.178], [4.184, 0.282, 6.002], [2.167, 3.931, 6.121], [1.041, 5.882, 9.657], [8.343, 9.506, 8.018], [10.048, 2.59, 7.454], [7.676, 6.805, 9.526], [4.882, 3.662, 11.811], [9.527, 10.202, 8.916], [7.675, 8.156, 10.441], [0.786, 3.398, 5.418], [5.603, 5.628, 14.533], [2.759, 10.02, 12.178], [10.055, 9.429, 10.195], [4.326, 7.918, 9.996], [0.513, 6.007, 11.218], [2.064, 4.099, 7.755], [3.771, 9.3, 9.49], [3.804, 0.629, 12.679], [1.741, 9.798, 5.782], [8.602, 4.347, 10.89], [8.673, 8.107, 7.224], [3.147, 9.31, 7.98], [9.974, 7.249, 11.471], [9.101, 1.373, 13.873], [9.433, 2.511, 15.002], [3.262, 2.797, 5.716], [2.335, 5.307, 8.826], [6.132, 6.063, 16.015], [6.296, 1.669, 12.969], [6.223, 2.686, 11.711], [8.784, 9.684, 12.261], [0.245, 10.005, 6.316], [3.42, 2.6, 23.468], [8.158, 2.748, 16.012], [4.224, 9.322, 15.057], [0.978, 2.599, 23.529], [9.084, 0.96, 19.333], [2.128, 4.349, 23.103], [8.628, 7.848, 21.514], [0.712, 9.413, 18.38], [10.039, 6.098, 22.004], [8.669, 9.604, 23.465], [4.458, 6.138, 19.793], [0.058, 9.437, 16.455], [9.669, 7.957, 18.332], [2.143, 9.744, 19.826], [1.631, 7.48, 18.456], [8.668, 2.603, 23.467], [6.227, 2.601, 23.522], [2.127, 0.848, 23.102], [5.908, 0.851, 21.704], [9.264, 6.501, 16.314], [7.374, 4.35, 23.096], [3.428, 4.232, 19.358], [0.978, 9.597, 23.528], [10.041, 2.6, 21.999], [8.63, 0.857, 21.511], [0.856, 2.967, 17.58], [3.541, 0.739, 19.244], [8.198, 0.134, 17.645], [2.95, 10.056, 17.495], [8.308, 8.787, 14.804], [2.127, 7.847, 23.105], [4.486, 4.666, 17.688], [0.093, 6.184, 18.09], [4.789, 6.101, 21.994], [5.904, 4.351, 21.705], [7.374, 7.85, 23.097], [5.153, 6.994, 13.685], [6.821, 1.605, 17.123], [3.38, 0.851, 21.517], [5.951, 9.482, 13.179], [6.228, 6.101, 23.52], [3.421, 9.603, 23.474], [7.682, 10.273, 13.84], [3.379, 7.855, 21.518], [3.265, 8.057, 19.478], [7.377, 0.851, 23.094], [0.656, 0.85, 21.713], [10.043, 9.598, 21.998], [6.621, 8.265, 17.453], [8.556, 4.183, 19.407], [2.824, 2.49, 18.03], [4.79, 2.6, 21.996], [7.36, 5.163, 18.08], [1.792, 4.118, 16.093], [9.949, 2.75, 19.87], [0.654, 4.351, 21.717], [0.98, 6.098, 23.535], [3.423, 6.101, 23.471], [9.908, 9.783, 19.914], [6.228, 9.601, 23.522], [6.406, 0.18, 15.564], [1.58, 4.664, 18.762], [8.625, 4.356, 21.512], [3.376, 4.354, 21.515], [8.669, 6.1, 23.476], [4.415, 2.56, 19.929], [0.656, 7.845, 21.716], [4.919, 9.429, 17.015], [4.789, 9.601, 21.999], [8.137, 4.95, 15.876], [7.548, 2.416, 18.867], [5.905, 7.852, 21.706], [8.843, 3.736, 9.415], [4.171, 7.67, 17.654], [0.244, 2.006, 15.79], [4.228, 4.775, 14.599], [9.716, 4.25, 17.613], [9.762, 5.795, 19.812], [1.356, 4.464, 13.835], [5.537, 2.581, 15.817], [3.706, 3.49, 16.149], [5.726, 6.374, 17.981], [4.664, 9.527, 19.765], [3.847, 6.546, 11.561], [8.645, 8.645, 16.758], [1.549, 0.111, 15.296], [5.21, 0.72, 17.947], [3.17, 1.763, 15.124], [9.629, 4.069, 14.562], [0.363, 1.044, 18.263], [-0.182, 0.927, 11.914], [4.852, 1.078, 14.344]]}, "run_times": ["melt and quench of 2 cells with the learned potential PET-MAD, 64 runs (164 atoms): 1,963 to 5,732 s each on 4 vCPUs (AMD EPYC, Intel Xeon).", "r²SCAN relaxation, 127 runs (164 atoms): 104 to 916 s each on 16 vCPUs (AMD EPYC, Intel Xeon).", "HSE06 single point, 4 runs (164 atoms): 477 to 692 s each on 16 vCPUs (AMD EPYC, Intel Xeon)."]}